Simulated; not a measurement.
{"formula": "Fe2P", "space_group": "P-62m", "property": "the elastic constants, and the bulk, shear and Young's moduli", "method": {"name": "small strains, starting from the crystal as relaxed in rev-vdW-DF2", "program": "VASP 6.6.1", "run_in": "rev-vdW-DF2", "as_run": ["VASP strained the relaxed crystal, in rev-vdW-DF2."], "in_general": "The cell is strained slightly along each independent direction, its atoms are relaxed, and the elastic constants are read from the stresses, in the ground state's own method and magnetic order. The moduli are Hill's means for a dense polycrystal at 0 K. They say how a perfect crystal gives at first, and nothing of when it yields or breaks. Our DFT code, VASP or ABINIT gives the forces and stresses, and our own scripts fit the constants to them. Outside our DFT code they also relax the atoms, and they correct VASP's stress for its cutoff."}, "notes": ["VASP strained the relaxed crystal, in rev-vdW-DF2."], "values": {"bulk_modulus_in_GPa": 218, "shear_modulus_in_GPa": 88, "Young's_modulus_in_GPa": 232}, "structure": {"cell": {"a": 5.762, "c": 3.428}, "sites": [["Fe", "3f", 0.4096, 0, 0], ["Fe", "3g", 0.7431, 0, 0.5], ["P", "1a", 0, 0, 0], ["P", "2d", "1/3", "2/3", 0.5]], "relaxed_in": "rev-vdW-DF2", "starting_structure": "a measured one from the Crystallography Open Database"}, "notes_on_the_results": {"notes": ["Elastic constants in GPa (atoms relaxed under strains of about 2%, x along a and y in the plane of a and b): C₁₁ = 325, C₁₂ = 134, C₁₃ = 187, C₃₃ = 299, C₄₄ = 106.", "A polycrystal, by Hill's mean: bulk modulus 218 GPa, shear modulus 87.6 GPa, Young's modulus 232 GPa, Poisson's ratio 0.32."]}, "run_times": {"this_calculation": ["The learned potential PET-OMat, finite-difference Hessian to precondition DFT's relaxation, 5 runs (9 atoms): 12 to 14 s each on 4 vCPUs (AMD EPYC), summing to 64 s.", "VASP, rev-vdW-DF2 relaxation in a fixed cell for the elastic constants, 5 runs (9 atoms, 1,700 k-points, spin-polarised): from 7.7 min (2 steps) to 93 min (4 steps) on 16 vCPUs, summing to 3.6 h.", "Together these used 57 vCPU-hours."]}}